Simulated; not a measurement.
{"formula": "RbW3Cl9", "space_group": "P-3", "property": "refractive index and optical absorption", "method": {"name": "r²SCAN+U by independent particles, moved to HSE06's gap, without excitons, local fields, phonons or spin–orbit coupling", "program": "dft", "known_error": "We have no test on magnets, and in our tests on 54 other crystals with direct gaps over 1.2 eV, it missed the refractive index measured below the gap by 3% on average."}, "notes": ["Those differ slightly, which adds to the error of any difference between the runs, and can by itself fail a check.", "In a magnet one shift for all transitions is crude, and those within an ion's own shell, which colour many such crystals, are missing. Its magnetic order, with its orbitals, has less symmetry than the given structure, and so adds to any difference between polarisations. Domains, or warmth, would average that part out. If p, d or f levels of W form a band edge, spin–orbit coupling mixes them, which can brighten a weak or forbidden transition, though not one that parity forbids, and can shrink the spread between polarisations.", "Spin–orbit coupling, which is left out, may change the gap and this spectrum.", "The onsets share the error of HSE06's gap. In our one test on a magnet of a 4d or 5d metal HSE06's gap was about 2 eV wider than the measured one, and in 44 magnetic insulators of 3d metals it missed by 0.7 eV on average.", "The remaining notes are on the crystal's structure and ground state.", "The gap in r²SCAN+U may be too narrow, but a U on Mo or W can also open a gap in a crystal that is really a metal.", "The magnetic orders were compared without spin–orbit coupling, which is strong on W, and can change which is lowest.", "r²SCAN+U can choose the wrong magnetic order, or give one to a crystal that really has none."], "caution": "Some of these results are doubtful; see the notes after them.", "values": {"refractive_index_at_long_wavelengths": 2.19, "electronic_permittivity": 4.81, "refractive_index_at_589_nm": 2.46, "refractive_index_at_589_nm_by_polarisation": {"across c": 2.47, "along c": 2.45}, "birefringence_at_long_wavelengths": 0.056, "birefringence_at_589_nm": 0.317, "abbe_number": null, "onset_of_direct_absorption_at_1_per_μm_eV": 1.55, "onset_above_band_gap_eV": 0.14, "onset_of_direct_absorption_at_10_per_μm_eV": 2.26, "direct_absorption_at_589_nm_per_μm": 4.3, "efficiency_of_an_ideal_solar_cell_0.5_μm_thick_by_direct_absorption_percent": 26.0}, "structure": {"cell": {"a": 9.477, "c": 8.735}, "sites": [["Rb", "2d", "1/3", "2/3", 0.0684], ["W", "6g", 0.0237, 0.2021, 0.6465], ["Cl", "6g", 0.0257, 0.2209, 0.1788], ["Cl", "6g", 0.0458, 0.4206, 0.807], ["Cl", "6g", 0.1685, 0.7524, 0.5004]], "relaxed_in": "r²SCAN+U (U = 3 eV on W)", "starting_structure": "a measured one from the Crystallography Open Database"}, "ground_state": {"method": "r²SCAN+U", "program": "dft", "energy_above_hull_meV_per_atom": 142, "magnetic_order": "ferrimagnetic"}, "notes_on_the_results": {"notes": ["Every transition is moved down by 0.65 eV, which makes the least direct gap 1.49 eV, as in HSE06. The band gap in HSE06 is 1.41 eV, and without a phonon or the flip of a spin nothing is absorbed between the two.", "The transition across r²SCAN+U's least direct gap, at L, is weak: its Kane energy 2|p|²/m is 0.02 eV, as a mean over polarisations (0.03 across c and 0.00 along c). The first transition at that point whose mean Kane energy is 1 eV or more lies 1.39 eV higher.", "Some polarisation reaches 1 per μm at 1.53 eV, and at 1.93 eV all of them do, a spread of 0.40 eV. By axis, it is first reached at 1.55 eV across c and 1.54 eV along c. In between, the strongest absorption falls back to 0.28 per μm, at 1.88 eV.", "Up to 8 eV, the mean ε₂, smoothed, has 6 peaks, of which the lowest in energy and the most prominent are 1.1 at 1.7 eV, 2.8 at 3.4 eV, 4.2 at 5.3 eV and 4.9 at 6.9 eV.", "Light of 589 nm lies above the direct gap, so the index there is the real part of a complex one, which we haven't tested and which can change fast with the wavelength. The mean index doesn't rise from 656 nm to 486, where it is 2.32 and 2.27, so it has no Abbe number.", "Sunlight (AM1.5G) offers 32.4 mA/cm² above the band gap of 1.41 eV, of which a film 500 nm thick on a mirror, with no reflection at its front, absorbs 25.4 by direct transitions. With only the radiative loss of a perfect absorber with that gap, a film's efficiency would be 26.0%.", "The order of its spins splits polarisations that the given structure makes alike, so the spread of the onsets is unsure, and the birefringence may owe something to that order.", "The remaining notes are on the crystal's structure and ground state.", "Its volume ends 8% larger than in the measured structure from which it began, which is beyond the usual error.", "The lowest calculated mixture of competing phases rests on the fitted energy of W, with which that metal's compounds are usually off by 0.1 eV for each of its atoms, and seldom by over 0.3. Alloys and other metal-rich compounds of W are left out in r²SCAN+U, and one of them might lower the mixture.", "Its opposed W moments are equal, as in an antiferromagnet, and it counts as ferrimagnetic only because the cell that was calculated lacks the symmetry that relates their sites in the structure that is given.", "In its magnetic order, a distortion shifts atoms by up to 0.10 Å, which is averaged out in the structure that is given.", "A U works against bonds between atoms of Mo or W, and favours moments in their place: in our tests with r²SCAN, it removed the pairs of MoO₂'s measured structure, and took the real La₂Mo₂O₇ from 9 to 67 meV per atom above the hull. Here such atoms have moments and lie near enough to bond, so those moments, the structure and any gap may be false, and the crystal may seem more stable than it is."]}, "run_times": {"this_property": ["HSE06 single point with band energies (26 atoms, 18 k-points, bands at 10 k-points, spin-polarised): 3.6 min on 32 vCPUs (AMD EPYC).", "PBEsol+U single point, 2 runs (26 atoms, 8 k-points, spin-polarised): 18 to 29 s each on 4 vCPUs (AMD EPYC).", "PBEsol+U search for the lowest filling of the orbitals (26 atoms, 8 k-points, spin-polarised, light settings): 47 s on 4 vCPUs (AMD EPYC).", "HSE06 single point with band energies (26 atoms, 18 k-points, bands at 10 k-points, spin-polarised): 19 min on 32 vCPUs (AMD EPYC).", "r²SCAN+U single point with independent-particle optics, 2 runs (26 atoms, 64 k-points, spin-polarised): 4.0 min (1 k-point for the optics, 76 empty bands) and 2.2 h (152 empty bands) on 16 vCPUs (AMD EPYC).", "Together these used 49 vCPU-hours."]}}